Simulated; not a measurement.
{"formula": "Mg5Pd6Cu", "space_group": "Immm", "property": "electric field gradients and quadrupole couplings", "method": {"name": "r²SCAN", "program": "our DFT code", "known_error": "In our tests on 74 crystals, 83 quadrupole couplings of various elements lay typically 10% from the measured ones, and within 25% four times in five, though small ones can be far off."}, "notes": ["The gradients are for atoms at rest. Vzz is the tensor's principal value of largest size. A coupling is the size of eQVzz/h, for the isotope's tabulated quadrupole moment Q (Stone, IAEA, INDC(NDS)-0833, 2021). A site's number counts its element's sites in the structure's order."], "caution": "Some of these results are doubtful; see the notes after them.", "structure": {"cell": {"a": 4.467, "b": 6.071, "c": 13.419}, "sites": [["Mg", "2a", 0, 0, 0], ["Mg", "4i", 0, 0, 0.3334], ["Mg", "4j", 0.5, 0, 0.166], ["Pd", "4h", 0, 0.2435, 0.5], ["Pd", "8l", 0, 0.2537, 0.1645], ["Cu", "2d", 0.5, 0, 0.5]], "relaxed_in": "r²SCAN", "starting_structure": "a calculated one from the Alexandria database"}, "values": {"sites": {"Mg1": {"Vzz_1e21_V_per_m2": 0.31, "asymmetry": 0.48, "isotope": "25Mg", "quadrupole_coupling_size_MHz": 1.48, "highest_NQR_line_MHz": 0.425}, "Mg2": {"Vzz_1e21_V_per_m2": 0.14, "asymmetry": 0.56, "isotope": "25Mg", "quadrupole_coupling_size_MHz": 0.692, "highest_NQR_line_MHz": 0.197}, "Mg3": {"Vzz_1e21_V_per_m2": 0.21, "asymmetry": 0.19, "isotope": "25Mg", "quadrupole_coupling_size_MHz": 0.987, "highest_NQR_line_MHz": 0.294}, "Pd1": {"Vzz_1e21_V_per_m2": 3.21, "asymmetry": 0.48, "isotope": "105Pd", "quadrupole_coupling_size_MHz": 51.2, "highest_NQR_line_MHz": 14.7}, "Pd2": {"Vzz_1e21_V_per_m2": -3.13, "asymmetry": 0.4, "isotope": "105Pd", "quadrupole_coupling_size_MHz": 49.9, "highest_NQR_line_MHz": 14.5}, "Cu": {"Vzz_1e21_V_per_m2": 0.71, "asymmetry": 0.61, "Vzz_axis": "along b", "isotope": "63Cu", "quadrupole_coupling_size_MHz": 3.78, "highest_NQR_line_MHz": 2.0}}}, "ground_state": {"method": "r²SCAN", "program": "our DFT code", "energy_above_hull_meV_per_atom": 6, "magnetic_order": "none"}, "notes_on_the_results": {"notes": ["By Löwdin's projections, Cu's d orbitals hold 9.82 electrons, and dxy + dx²−y² − (dxz + dyz)/2 − dz² is 0.00, with z along the axis of Vzz. These counts move charge from anions to cations, so they compare only between sites with like neighbours, and to about 0.03 electron. A positive imbalance makes Vzz more positive, but uneven p orbitals, which aren't counted, often outweigh it.", "The gradient at Pd1 and Pd2 is what is left of large parts that cancel. In our repeats of gradients over 0.3 × 10²¹ V/m² that passed our other checks, our DFT code's and VASP's sizes differed by over a quarter at 3 of 36 sites of Pd and 12 of 55 of Pt.", "At Mg1, Mg2, Mg3, Pd1 and Pd2, a coarser mesh of k-points may change the gradient by up to a quarter, or by 0.04 × 10²¹ V/m² where it is small."]}, "run_times": {"this_property": ["Our DFT code, r²SCAN single point with electric field gradients (12 atoms, 1,125 k-points): 22 s on 16 vCPUs (Intel Xeon).", "Our DFT code, r²SCAN single point with electric field gradients (12 atoms, 480 k-points): 32 s on 4 vCPUs (AMD EPYC).", "Our DFT code, r²SCAN single point (12 atoms, 480 k-points): 51 s on 4 vCPUs (AMD EPYC).", "Together these used 11 vCPU-minutes."]}}